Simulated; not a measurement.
{"material": "amorphous HfSiO₄", "defect": "interstitial Li", "method": "These results are calculated by density functional theory, in the hybrid HSE06 unless a key names another functional. The film is modelled by 6 periodic cells, with no surface, which were chosen from 8 for a low energy, a wide gap and few dangling bonds. First the learned potential PET-MAD-S 1.6 quenched them from the melt at about 70 K/ps, with springs to keep hot anions from pairing. r²SCAN then aged each by keeping whichever of over 100 local disturbances lowered it, and r²SCAN+rVV10 relaxed it to zero stress. Plain r²SCAN then relaxed its atoms once more. Each site is a random hollow of a cell. The film only relaxes about the defect, and isn't melted or annealed with it, so an impurity that was there during growth may be bonded otherwise. The search can move the defect by a bond or more, and to another place at each charge. Our plane-wave PAW DFT code relaxed each charge at fixed volume and spin, first in r²SCAN (500 eV) from distorted starts and from the neighbouring charges' structures, and then in HSE06 (450 eV) from the best of those, at Γ. Spin–orbit coupling and zero-point motion are left out. Charged cells have Kumagai and Oba's correction, and vertical levels that of Gake et al., both in our own code, with the film's dielectric constants from perturbation theory in r²SCAN, at Γ in one to three of its cells.", "known_error": "In our tests, mostly on vacancies, H and main-group guests in oxides and nitrides, a site's thermodynamic level in HSE06 moved by 0.05 eV in VASP at the same structures (root mean square), by 0.2 in a cell four times as large, and by 0.2 with 60% more starts, which moved a mean of six sites by 0.1. Most hardly moved, and a few by 1 eV or more. Those starts moved HSE06's vertical levels by 0.4 eV, and formation energies in both HSE06 and r²SCAN by 0.2, apart from two sites in Si₃N₄. Where we compared them, HSE06's gaps of such cells lay from about 1.5 eV under measured ones (SiO₂ and AlN) to about 1 over (Nb₂O₅), so whether a level near an edge is in a real film's gap isn't settled.", "check_against_measurements": "In HSE06, eleven vertical levels in amorphous oxides were 0.9 eV from measured absorption, photoemission and detrapping energies (root mean square), which misses our bar of 0.6, though an absorption also has the attraction that these leave out. The error in a change was 1.2 eV, against 2.1 for predicting none. HSE06's thermodynamic levels in two silicate glasses failed against redox potentials in melts: under 80% of pairs were in order, and changes were worse than predicting none. A melt compensates each charge and these cells don't, and the errors follow the defect's charge, by about 1 eV for each unit.", "definitions": "A level is the Fermi level at which two relaxed charges are equal in energy, whatever barrier lies between them. A vertical level keeps the atoms of its first charge, and has no attraction between electron and hole. Each method's edges are its own highest filled and lowest empty levels of the same cell with nothing added. They can be tail states, and they and the film's own traps can lie on the miscoordinated atoms that a fast quench leaves. U is the level at which a charge gains an electron less that at which it loses one. It is given only at sites where every carrier is on or beside the defect, and the spin on the Li changes in both steps with no bond between anions made or broken, so its mean needn't be the difference of the mean levels. A carrier counts as spread if under about half of it lies in a sphere of 15 atoms' volume. So small a cell can't hold a shallow, hydrogen-like state. A state with no unpaired electron is spin-restricted. Each method has its own state of each charge, which is the lowest that it found, except that one with a spread carrier has to be 0.7 eV lower to count, and one with a carrier trapped elsewhere 0.5 eV. Charges that weren't tried can be lower, as the film itself can trap further carriers. A bond is any contact within 0.45 Å of the covalent radii's sum that no third atom bridges at over 80°. Formation energies have the Fermi level at the method's own valence edge, and exchange atoms with bcc Li. They leave out what the glass itself gained, where undoing the defect shows a gain. If the Li held all the change, its formal valence would be the charge. An atom's spin or share is that in its Voronoi cell.", "charges_tried": ["+1", "0"], "site": "3 of 6", "place_angstrom": [11.36, 10.59, 10.9], "the_host_cells_atoms_by_number_of_bonds_in_r2scan": {"Hf": {"5": 3, "6": 9, "7": 6}, "O": {"2": 35, "3": 35, "4": 2}, "Si": {"4": 18}}, "structure_before_relaxing_made_from_the_r2scan_host": {"lattice_angstrom": [[11.518, -0.113, 0.34], [-0.113, 11.461, 0.199], [0.34, 0.199, 11.289]], "positions_angstrom": {"Hf1": [7.66, 9.2, 2.18], "Hf2": [6.88, 6.23, 3.73], "Hf3": [9.66, 10.24, 7.6], "Hf4": [7.88, 3.55, 4.8], "Hf5": [10.28, 5.76, 9.98], "Hf6": [1.87, 8.16, 2.47], "Hf7": [10.61, 1.58, 5.61], "Hf8": [9.3, 8.92, 10.45], "Hf9": [7.27, 6.75, 11.38], "Hf10": [7.3, 0.22, 5.04], "Hf11": [2.53, 3.62, 5.85], "Hf12": [1.2, 1.51, 1.29], "Hf13": [2.42, 6.29, 8.42], "Hf14": [11.29, 7.45, 7.28], "Hf15": [5.84, 5.38, 6.86], "Hf16": [1.48, 0.86, 7.5], "Hf17": [9.59, 0.59, 2.69], "Hf18": [4.98, 1.98, 6.75], "O19": [6.54, 9.59, 6.0], "O20": [5.34, 0.03, 6.17], "O21": [5.98, 5.49, 8.83], "O22": [7.21, 1.67, 10.68], "O23": [5.86, 9.75, 2.57], "O24": [10.62, 7.07, 11.47], "O25": [10.53, 7.1, 2.91], "O26": [0.44, 6.56, 8.76], "O27": [6.72, 6.99, 5.91], "O28": [11.37, 9.42, 6.47], "O29": [9.76, 3.47, 5.84], "O30": [6.53, 2.09, 5.36], "O31": [7.47, 4.14, 2.76], "O32": [2.27, 10.68, 8.38], "O33": [4.5, 3.94, 6.6], "O34": [4.78, 9.69, 8.24], "O35": [9.92, 5.5, 7.9], "O36": [4.1, 11.14, 3.84], "O37": [10.92, 6.75, 5.5], "O38": [9.6, 9.0, 1.24], "O39": [0.94, 3.48, 1.36], "O40": [8.79, 10.44, 9.35], "O41": [4.07, 6.64, 6.83], "O42": [8.59, 7.06, 9.86], "O43": [3.47, 5.2, 9.66], "O44": [3.64, 10.18, 10.57], "O45": [4.86, 0.98, 9.79], "O46": [3.94, 9.11, 5.83], "O47": [4.98, 6.28, 3.23], "O48": [0.95, 9.36, 3.75], "O49": [2.9, 8.11, 9.14], "O50": [2.88, 7.24, 4.4], "O51": [5.47, 6.03, 11.29], "O52": [6.28, 4.71, 4.91], "O53": [9.72, 2.86, 8.24], "O54": [4.51, 0.02, 1.01], "O55": [0.67, 8.42, 0.95], "O56": [7.76, 8.18, 4.07], "O57": [0.88, 2.35, 5.79], "O58": [3.36, 9.27, 2.07], "O59": [7.47, 6.99, 1.95], "O60": [11.11, 0.34, 1.5], "O61": [1.78, 7.71, 6.72], "O62": [3.01, 4.6, 4.2], "O63": [3.63, 1.87, 4.95], "O64": [3.06, 2.02, 7.4], "O65": [8.87, 5.54, 4.36], "O66": [5.37, 3.51, 10.48], "O67": [1.83, 4.95, 7.04], "O68": [8.08, 4.77, 0.2], "O69": [8.18, 10.69, 3.71], "O70": [2.5, 6.3, 2.16], "O71": [0.56, 1.94, 8.87], "O72": [9.82, 1.42, 10.4], "O73": [8.67, 0.18, 6.36], "O74": [10.49, 8.63, 8.75], "O75": [10.81, 3.91, 10.33], "O76": [2.63, 1.03, 11.13], "O77": [8.84, 8.62, 6.59], "O78": [10.95, 2.26, 3.45], "O79": [10.83, 11.32, 4.65], "O80": [7.52, 8.84, 11.43], "O81": [8.19, 11.25, 1.25], "O82": [11.07, 0.33, 7.19], "O83": [8.67, 1.66, 4.22], "O84": [1.79, 11.28, 5.4], "O85": [9.98, 4.26, 1.9], "O86": [8.54, 2.22, 1.32], "O87": [6.26, 2.34, 8.23], "O88": [11.47, 4.84, 3.86], "O89": [7.74, 4.32, 6.9], "O90": [2.12, 1.01, 2.9], "Si91": [3.19, 7.68, 5.93], "Si92": [7.57, 8.34, 5.68], "Si93": [10.4, 6.05, 4.17], "Si94": [11.27, 3.71, 2.73], "Si95": [9.3, 4.13, 7.3], "Si96": [10.69, 7.78, 1.45], "Si97": [8.47, 3.89, 1.51], "Si98": [5.95, 2.17, 9.79], "Si99": [3.33, 9.64, 9.08], "Si100": [4.42, 10.41, 2.42], "Si101": [5.05, 9.92, 6.68], "Si102": [5.02, 5.05, 10.07], "Si103": [3.41, 5.94, 3.43], "Si104": [0.46, 10.37, 4.87], "Si105": [4.0, 0.22, 10.91], "Si106": [8.57, 1.3, 11.39], "Si107": [2.99, 0.63, 4.18], "Si108": [10.66, 2.5, 9.55], "Li109": [11.36, 10.59, 10.9]}}, "gap_in_hse06_ev": 6.04, "gap_in_r2scan_ev": 4.88, "levels": [{"charges": "+1/0", "above_valence_edge_in_hse06_ev": 5.02, "below_conduction_edge_in_hse06_ev": 1.02, "above_valence_edge_in_r2scan_ev": 4.11, "notes_on_hse06": ["Here a carrier lies mainly on the film's atoms beyond the defect's first neighbours at charge 0, in a trap that the film has anyway or that the defect made."]}], "states_in_hse06": [{"charge": "+1", "unpaired_electrons": 0, "lowest_of_the_charges_tried_at_fermi_levels": "below 5.02 eV", "formation_energy_in_r2scan_ev": -4.82, "correction_included_in_hse06_ev": 0.24, "bonds_of_the_added_Li": "O at 1.91, O at 1.92, O at 1.96 Å", "unpaired_electrons_tried_in_either_method": [0], "starts": {"HSE06": 1, "r²SCAN": 7}, "largest_force_ev_per_angstrom": 0.028, "relaxed_positions_of_atoms_that_moved_over_0.15_angstrom": {"Hf7": [10.51, 1.54, 5.87], "Hf12": [1.11, 1.58, 1.42], "O22": [7.07, 1.57, 10.74], "O39": [0.98, 3.57, 1.19], "O45": [4.57, 1.16, 9.97], "O53": [9.87, 2.76, 8.05], "O55": [0.63, 8.6, 0.97], "O60": [11.17, 0.13, 1.58], "O72": [9.68, 1.44, 10.31], "O75": [10.69, 3.89, 10.22], "O76": [2.4, 0.62, 11.37], "O78": [10.94, 2.26, 3.02], "O79": [10.86, 11.44, 4.76], "O82": [11.09, 0.25, 7.34], "O85": [9.96, 4.36, 1.7], "O87": [6.15, 2.22, 8.31], "O90": [2.1, 1.15, 2.99], "Si94": [11.26, 3.79, 2.49], "Si105": [3.91, 0.16, 11.02], "Li109": [12.48, 10.54, 12.1]}}, {"charge": "0", "unpaired_electrons": 1, "carriers": "some trapped elsewhere in the film", "lowest_of_the_charges_tried_at_fermi_levels": "above 5.02 eV", "formation_energy_in_r2scan_ev": -0.71, "bonds_of_the_added_Li": "O at 1.93, O at 1.95, O at 2.02 Å", "atoms_with_most_spin": [{"atom": "Hf17", "spin": 0.4, "from_the_added_atom_angstrom": 3.7, "bonds": "O at 2.00, O at 2.08, O at 2.15, O at 2.26, O at 2.34, O at 2.45, O at 2.53 Å"}, {"atom": "Hf1", "spin": 0.22, "from_the_added_atom_angstrom": 4.7, "bonds": "O at 1.95, O at 2.16, O at 2.20, O at 2.21, O at 2.25, O at 2.27, O at 2.31 Å"}], "other_minima": [{"uncorrected_energy_over_this_in_hse06_ev": 0.07, "unpaired_electrons": 1}], "unpaired_electrons_tried_in_either_method": [1], "starts": {"HSE06": 2, "r²SCAN": 14}, "largest_force_ev_per_angstrom": 0.013, "relaxed_positions_of_atoms_that_moved_over_0.15_angstrom": {"Hf8": [9.1, 8.99, 10.32], "Hf12": [1.11, 1.53, 1.45], "Hf17": [9.5, 0.41, 2.68], "O22": [7.05, 1.49, 10.7], "O23": [5.78, 9.55, 2.47], "O24": [10.97, 6.62, 11.68], "O38": [9.6, 8.76, 0.95], "O40": [8.63, 10.47, 9.19], "O42": [8.72, 7.0, 9.99], "O45": [4.53, 1.17, 9.98], "O55": [0.62, 8.57, 0.94], "O69": [7.72, 10.88, 3.63], "O76": [2.38, 0.61, 11.37], "O78": [11.13, 2.19, 3.44], "O81": [8.21, 11.11, 1.1], "O85": [9.9, 4.06, 1.97], "O86": [8.38, 2.1, 1.31], "O87": [6.13, 2.21, 8.31], "Si98": [5.82, 2.14, 9.87], "Si105": [3.89, 0.15, 11.03], "Li109": [12.36, 10.54, 12.08]}}]}